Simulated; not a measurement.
{"formula": "Co2MnO6", "space_group": "P-1", "property": "magnetic ordering temperature, exchange couplings and magnons", "method": {"name": "r²SCAN+U+rVV10 (U = 2.3 eV on Co and 1.7 eV on Mn) fit to collinear orders' energies, with a classical Monte Carlo", "program": "The DFT code and UppASD 6.0.2", "known_error": "On oxides and fluorides with a U it was mostly too low, and came within a quarter of the measured ordering temperature for 7 of 9 in our first test but only 1 of 11 in a second, where it gave 0.1 to 2 times the measured one, and it was far too high for a ferromagnetic iodide."}, "notes": ["These values belong to the calculated collinear order, which may well not be the real one, and another order would have others.", "The couplings are from the energies of collinear orders, with the relaxed crystal held. 25 runs were made, in cells of up to 36 atoms. The k-meshes have 30 to 60 points.", "The model leaves out anisotropy, which can hold a collinear order against a small gain.", "The Curie–Weiss temperature is much rougher than an ordering temperature, and can have the wrong sign where couplings compete.", "A coupling's neighbours are the number of such pairs that an atom of its first site has, on average.", "With a U the couplings and magnons may still be too strong. Classical spins order too low, which can hide that in the temperature.", "The remaining notes are on the crystal's structure and ground state.", "The crystal's structure is within 0.1 Å of space group C2/m.", "In our tests on oxides, the gap in r²SCAN with a U missed measured ones by 0.5 eV on average, and was about as often too wide as too narrow.", "r²SCAN+U+rVV10 can choose the wrong magnetic order, or give one to a crystal that really has none.", "With a U, an order of the d orbitals can distort a crystal far more than it really does."], "caution": "Some of these results are doubtful; see the notes after them.", "values": {"neel_temperature_K": null, "mean_field_temperature_K": null, "curie_weiss_temperature_K": 43, "model_keeps_the_order": false, "magnon_bandwidth_meV": null, "mean_spins_with_what_they_induce_μB": {"Co": 1.0, "Mn": 3.0}, "chief_couplings": [{"pair": "Co–Co", "distance_Å": 2.81, "neighbours": 1, "spins": "opposed", "J_meV": -4.03}, {"pair": "Co–Co", "distance_Å": 2.83, "neighbours": 2, "spins": "opposed", "J_meV": -5.98}, {"pair": "Co–Mn", "distance_Å": 2.82, "neighbours": 1, "spins": "parallel", "J_meV": 3.22}, {"pair": "Co–Mn", "distance_Å": 2.84, "neighbours": 1, "spins": "opposed", "J_meV": 0.81}, {"pair": "Co–Mn", "distance_Å": 4.86, "neighbours": 1, "spins": "opposed", "J_meV": -0.34}, {"pair": "Mn–Mn", "distance_Å": 2.83, "neighbours": 2, "spins": "opposed", "J_meV": 6.06}]}, "structure": {"cell": {"a": 2.832, "b": 5.481, "c": 6.119, "alpha": 79.43, "beta": 76.64, "gamma": 89.3}, "sites": [["Co", "2i", 0.3342, 0.6643, 0.3344], ["Mn", "1a", 0, 0, 0], ["O", "2i", 0.1601, 0.109, 0.6788], ["O", "2i", 0.1714, 0.5619, 0.6499], ["O", "2i", 0.4977, 0.7674, 0.0162]], "relaxed_in": "r²SCAN+U+rVV10 (U = 2.3 eV on Co and 1.7 eV on Mn)", "starting_structure": "a calculated one from the Alexandria database"}, "ground_state": {"method": "r²SCAN+U+rVV10", "program": "dft", "energy_above_hull_meV_per_atom": 164, "magnetic_order": "antiferromagnetic"}, "notes_on_the_results": {"notes": ["They are fitted to E = −Σ J e·e over pairs of unit vectors, so a positive J favours parallel spins. There are 16 couplings, out to 4.9 Å, which take in those of longer bonds. Of the couplings, 10 are too small to tell from none, and taken as none. The fit misses the energies by 0.40 meV per spin, where those energies span 14 meV per spin. With only 7 of the couplings it misses by 0.46, so the others may be standing in for something else, and the results are rough. One of the orders lies 2.4 meV per spin below the calculated order.", "All of one atom's couplings add up to: Co +18.7, Mn −6.61 meV. In such a sum each counts as positive where it favours this order. In the model, parallel spins lie 6.0 meV per spin above this order, with the structure held.", "Cooled in UppASD, the model ends in a spiral or canted state, 2.7 meV per spin below this order. That gain is 34.1% of the cooled state's energy. In that state the Co–Mn pairs at 2.82 Å that are parallel in this order have a mean cosine of +0.38, and the Mn–Mn pairs at 2.83 Å that are opposed in this order have a mean cosine of +0.91.", "In a classical Monte Carlo (UppASD) the cooled state orders at 9.0 K, against 64 K in mean field. Since that state isn't the collinear order that was calculated, neither of its temperatures is given as a value. In one direction its order has next to no stiffness, since its layers or chains are hardly coupled or since couplings cancel, and a lone layer or chain of such spins never quite orders. So the Monte Carlo's figure is only an estimate: the temperature at which the order spreads across the finite sample that was simulated, or across one of its layers. Whether and where the real crystal orders would depend on its anisotropy and on quantum fluctuations, which are left out.", "With the same couplings, quantum spins that all had one S would have mean-field and Curie–Weiss temperatures (S + 1)/S times as large as these classical ones. But the model's moments differ in size, and if the real spins do too, no such factor holds.", "The remaining notes are on the crystal's structure and ground state.", "The crystal's relaxation began in space group C2/m with 9 atoms in the primitive cell, and didn't keep that symmetry."]}, "run_times": {"this_property": ["r²SCAN+U+rVV10 single point, 25 runs (spin-polarised): from 10 s (18 atoms, 60 k-points) to 38 s (36 atoms, 30 k-points) on 16 vCPUs (AMD EPYC), summing to 8.1 min.", "UppASD, classical Heisenberg Monte Carlo temperature scan with the model's ground state (6 spins and 20 couplings per cell, supercells of some thousands of spins): 40 s on 16 vCPUs (AMD EPYC).", "Together these used 2.3 vCPU-hours."]}}